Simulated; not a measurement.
{"formula": "Ti4InAlN2", "space_group": "P-6m2", "property": "Bader charges", "method": {"name": "r²SCAN, with Bader's analysis of the density", "program": "our DFT code", "known_error": "In our tests on over 100 crystals, our DFT code's and VASP's mean charges of an element differed by 0.01 e in the median, and by about 0.3 e at most, in perchlorates, where our DFT code's match a calculation with all the electrons."}, "notes": ["A Bader charge is not an oxidation state: in a salt it's usually smaller, and in an alloy it also counts how the atoms share the space.", "Our own script averages the atoms' charges, and gives any maximum of the density on a bond between two like atoms of a non-metal or metalloid to those atoms.", "Electrons between the atoms, as in an electride, count as an atom's unless the density has a maximum there."], "values": {"mean_charges_e": {"Ti": 1.39, "In": -0.86, "Al": -0.86, "N": -1.92}, "mean_basin_volumes_Å3": {"Ti": 10.3, "In": 24.0, "Al": 21.4, "N": 11.5}}, "structure": {"cell": {"a": 3.025, "c": 13.819}, "sites": [["Ti", "2g", 0, 0, 0.3391], ["Ti", "2h", "1/3", "2/3", 0.1739], ["In", "1a", 0, 0, 0], ["Al", "1d", "1/3", "2/3", 0.5], ["N", "2i", "2/3", "1/3", 0.2554]], "relaxed_in": "r²SCAN", "starting_structure": "a calculated one from the Open Quantum Materials Database"}, "ground_state": {"method": "r²SCAN", "program": "our DFT code", "energy_above_hull_meV_per_atom": 6, "magnetic_order": "none"}, "run_times": {"this_property": ["Our DFT code, r²SCAN single point with Bader charges (8 atoms, 1,024 k-points): 21 s on 4 vCPUs (AMD EPYC)."]}}